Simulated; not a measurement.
{"formula": "AlGePo", "space_group": "R-3m", "property": "spin–orbit splittings at the band edges", "method": {"name": "r²SCAN with spin–orbit coupling", "program": "dft", "known_error": "In our tests on 11 semiconductors with no atom heavier than tellurium, r²SCAN's split-off energies were typically 5% under the measured ones (in Carrier and Wei, arXiv:cond-mat/0403409), while its gaps are usually too narrow, and its spin splittings have had only one test against measurement (Sakano et al., arXiv:1205.3005)."}, "notes": ["The bands, and so the gap, were made self-consistent with spin–orbit coupling, with no atom moved.", "The crystal has an inversion, which with time reversal keeps every level twofold, so no band's spins are split.", "The ground state's gap with the coupling is from another run, whose band edges were sought in another way.", "Coordinates of k are in the reciprocal axes of the conventional cell.", "The remaining notes are on the crystal's structure and ground state.", "Nearly all the compounds of Po from which the hull is built are copies of like elements' compounds, so a missing competing phase is likelier than usual.", "Without spin–orbit coupling, the gap in r²SCAN+rVV10 of a compound of Pb, Bi or Po can be far wider than the real one, as it is in PbTe and Bi₂Te₃.", "With spin–orbit coupling a gap in r²SCAN+rVV10 is usually too narrow, so it needn't be nearer the real one than the gap without."], "caution": "Some of these results are doubtful; see the notes after them.", "values": {"r²SCAN_gap_without_the_coupling_eV": 0.31, "r²SCAN_gap_with_the_coupling_eV": 0.07, "valence_top_at": "zone-boundary point k = (0, 0, 1.5)", "conduction_bottom_at": "zone-boundary point k = (0, 0, 1.5)", "valence_spin_splitting_meV": 0, "valence_spin_splitting_coefficient_α_eV_Å": 0, "conduction_spin_splitting_meV": 0, "conduction_spin_splitting_coefficient_α_eV_Å": 0}, "structure": {"cell": {"a": 4.13, "c": 36.043}, "sites": [["Al", "6c", 0, 0, 0.2458], ["Ge", "6c", 0, 0, 0.1777], ["Po", "6c", 0, 0, 0.3831]], "relaxed_in": "r²SCAN+rVV10", "starting_structure": "a calculated one, made by putting other elements into a structure from the Materials Project or the Crystallography Open Database, with its cell estimated from like compounds, by learned potentials and a fit to DFT's volumes"}, "ground_state": {"method": "r²SCAN+rVV10", "program": "dft", "energy_above_hull_meV_per_atom": 0, "magnetic_order": "none"}, "notes_on_the_results": {"notes": ["In so narrow a gap the coupling may have inverted the bands, which this calculation doesn't check.", "Without the coupling, neither edge is a threefold level that lies clear of the other bands, so no split-off energy is given."]}, "run_times": {"this_property": ["r²SCAN single point, 2 runs (6 atoms): 5 s (64 k-points) and 9 s (256 k-points) on 4 vCPUs (Intel Xeon 6975P-C).", "r²SCAN single point with band energies (6 atoms, 128 k-points, bands at 89 k-points): 2 s on one H100 GPU.", "r²SCAN single point with band energies (6 atoms, 128 k-points, bands at 3 k-points): 6 s on 4 vCPUs (AMD EPYC).", "r²SCAN+SOC single point with band energies (6 atoms, 100 k-points, with a search for the band edges over many further k-points): 36 s on 16 vCPUs (AMD EPYC).", "Together these used 11 vCPU-minutes and 2 s of an H100."]}}